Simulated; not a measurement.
{"formula": "Ba2MgB6O12", "space_group": "R-3", "property": "point defect", "of": {"defect": "Mg vacancy"}, "method": {"name": "r²SCAN supercell at one k-point, searched from several starting structures in PBEsol, corrected for its size, and set against HSE06's band edges", "program": "VASP 6.6.1, with our DFT code for the band edges and the permittivity, and pydefect 0.10.1 for the correction", "known_error": "This sort of defect wasn't checked systematically, but donors' levels deeper than 0.1 eV were 0.4 eV from measured ones on average, and anion vacancies' 0.6 eV, and localised holes were up to 0.8 eV too deep; formation energies were 0.5 eV off for Schottky and Frenkel pairs, nearly all in halides, and a like calculation of neutral oxygen vacancies was 0.8 eV off."}, "notes": ["Charges from +4 to −2 were calculated, in a supercell of 84 atoms whose images lie 9.9 Å apart. There, at one mean-value k-point, away from Γ, VASP relaxed 41 defect structures with PBEsol, and then, with r²SCAN, the best at each charge that the defect held. A relaxation stops, often at its first step in the second functional, once it is predicted to gain under 4 meV more in the first or 8 meV in the second, and that gain is counted. One that runs out of steps may have up to 50 meV left. The size correction (after Kumagai and Oba) uses a static permittivity of 6.5 to 7.8 by axis.", "At a charge of 0 or above, the vacancy's holes can bond the anions around it in many ways. So further starting structures brought those anions together, or moved one towards the empty site. The most promising new structures, if any, were also relaxed in r²SCAN, and count where it finds them clearly lower. A still lower one isn't ruled out.", "The remaining notes are on the crystal's structure and ground state.", "The gap in r²SCAN is typically 20 to 30% too narrow, by our tests."], "caution": "Some of these results are doubtful; see the notes after them.", "values": {"host_band_gap_eV": 7.19, "stable_charges": null, "transition_levels": [{"charges": "+2/+1", "above_valence_band_eV": 0.62, "below_conduction_band_eV": 6.57}, {"charges": "+1/0", "above_valence_band_eV": null, "below_conduction_band_eV": null}, {"charges": "0/-1", "above_valence_band_eV": null, "below_conduction_band_eV": null}, {"charges": "-1/-2", "above_valence_band_eV": 2.36, "below_conduction_band_eV": 4.84, "kind": "hole localised at the defect"}], "formation_energy_with_fermi_level_at_valence_band_top_eV": {"+2": 4.6, "+1": 5.22, "0": null, "-1": 6.82, "-2": 9.17}, "formation_energy_with_fermi_level_in_mid_gap_eV": 1.98, "growth_for_these_energies": {"favours_the_defect": "most", "chemical_potentials_from_elements_at_0_K_eV": {"Mg": -5.05}, "in_equilibrium_with": ["O₂ gas at 1000 K and 1 bar", "solid BaB₄O₇ from the Materials Project", "solid BaB₂O₄ from our own calculations"]}, "opposite_growth": {"chemical_potentials_from_elements_at_0_K_eV": {"Mg": -1.77}, "in_equilibrium_with": ["solid BaB₂O₄ from our own calculations", "solid Mg₂B₂O₅ from the Materials Project", "solid BaB₆ from the Materials Project"], "adds_to_formation_energy_eV": 3.28}, "unpaired_electrons": {"+2": 0, "+1": 1, "0": 0, "-1": 1, "-2": 0}, "capture_of_a_carrier": {"charge_before": -1, "captures": "electron", "zero_phonon_line_eV": 4.84, "relaxation_energy_eV": 1.49, "mean_phonon_energy_meV": 105, "huang_rhys_factor": null, "classical_barrier_to_nonradiative_capture_eV": 1.88, "emission_peak_if_radiative_eV": 3.35, "emission_width_at_300_K_eV": 0.95}}, "structure": {"cell": {"a": 7.079, "c": 16.611}, "sites": [["Ba", "6c", 0, 0, 0.2114], ["Mg", "3a", 0, 0, 0], ["B", "18f", 0.0563, 0.2245, 0.5885], ["O", "18f", 0.005, 0.7674, 0.0794], ["O", "18f", 0.0534, 0.2153, 0.4113]], "relaxed_in": "r²SCAN", "starting_structure": "a measured one from the Crystallography Open Database"}, "ground_state": {"method": "r²SCAN", "program": "our DFT code", "energy_above_hull_meV_per_atom": 0, "magnetic_order": "none"}, "notes_on_the_results": {"notes": ["Aligned by the mean electrostatic potential, HSE06's valence-band top lies 0.86 eV below r²SCAN's, and its conduction-band bottom 0.26 eV above r²SCAN's, whose gap is 6.08 eV with the supercell's settings. Unless it is said below, a deep level stays put while those edges move, so its depth changes by that edge's shift.", "The charges' crossing (+1/−2) lies 1.32 eV above the valence-band top. At the level (−1/−2) the hole is localised on a single O (one with 1 B and 2 Ba neighbours). Its energy is taken from the orbital that it empties, in the distorted cell with that orbital filled, since r²SCAN would spread it out, and moves with the valence-band top from r²SCAN to HSE06.", "At a charge of −2, its 6 nearest O (at first 2.12 Å away) move about 0.4 Å outwards. At a charge of +1, with one unpaired electron and 69% of the atoms' spin on one O, one O atom nearby moves 1.1 Å, and then has 1 O at 1.35 Å, while 4 other O atoms move 0.6 to 0.9 Å. At a charge of +2, one O atom nearby moves 1.9 Å, into the empty site, and then has 2 O at 1.43 to 1.49 Å. At a charge of −1 the defect has the localised hole. 84% of its orbital is on one O. The O's bond to B, of 1.30 Å, lengthens by 0.06 Å, and its 2 bonds to Ba, of 2.60 to 2.64 Å, lengthen by between 0.32 and 0.39 Å. The O moves 0.44 Å relative to those neighbours.", "At a charge of 0 it or the atoms near it can rearrange, but the best such structure that was found misses being stable by 0.47 eV where it comes nearest: one O atom nearby moves 1.1 Å towards the site, and then has 1 B at 1.40 Å and 1 O at 1.51 Å, while 7 other O atoms move 0.6 to 0.9 Å.", "At a charge of −1 the defect can capture an electron from the conduction-band bottom, which frees 4.84 eV. The atoms then move, by 3.9 amu^½ Å in mass-weighted distance, and give 1.49 eV to phonons, so the emission peaks at 3.35 eV. Of that relaxation, 0.45 eV is the correction for the cell's size, mostly for the ions' polarisation beyond it. The motion and its forces are only those within the cell. By the forces that set off that motion, the phonons' mean energy is 105 meV, and so the Huang–Rhys factor is 14. That makes the band 0.93 eV wide at half its height in the cold, and 0.95 eV at 300 K. The two states' parabolas cross 1.9 eV up, which is the classical barrier to capture without light. Any error in HSE06's gap passes into these energies. Stiff modes rule the phonons' mean energy, and far softer ones the atoms' motion, so that Huang–Rhys factor can't be trusted. The electron is taken from its band's edge, though by this method it first traps itself in this crystal, by 1.02 eV, which would lower the zero-phonon line by as much. In our tests in GaN, this method's emission peaks were 0.15 to 0.9 eV too low.", "The closed shell at a charge of 0 came out unstable beside a stable open one, from whose structure it wasn't started. So a lower form or spin of it may have been missed, and its energy and levels aren't settled. With the Fermi level at the conduction-band bottom, Ba on Mg's site and a distant vacancy of Ba together cost 0.8 eV less, so there this vacancy may turn into such a pair. By this method a hole also traps itself in the perfect crystal, by 0.90 eV, so no more than the rest of its depth binds it to the defect.", "These numbers aren't settled, and are only for information. The charges that came out stable are +2, +1, −1 and −2. With the Fermi level at the valence-band top, the formation energy came out at 6.48 eV at a charge of 0. Counted from the valence-band top, the runs put the level (+1/−1) at 0.80 eV.", "O₂ is taken as no richer than at 1000 K and 1 bar, and all else is at 0 K. With the Fermi level less than 2.61 eV below the conduction-band bottom its energy is below zero, so it would form until it had pushed the Fermi level back.", "The level (+2/+1) lies inside r²SCAN's own valence band, and would leave the gap if it moved with that edge to HSE06's. By this method, the last hole at a charge of +2 is bound hardly more deeply, if at all, than one that traps itself in the perfect crystal, which gains 0.90 eV with its self-interaction avoided. So it may belong or pass to the host, and that charge may not be stable. Only the nearest neighbours are listed, so longer bonds may be left out. HSE06 often makes so wide a gap too narrow, by a few tenths of an eV or, in the widest, by over 2 eV, so levels may lie further from one edge or both than is given, and one just inside the true gap may be missed. The edges' error also passes into the formation energies of charged states, and of those with a shallow or localised carrier."]}, "run_times": {"this_property": ["Our DFT code, r²SCAN single point (21 atoms, 50 k-points): 8 s on 4 vCPUs (AMD EPYC).", "Our DFT code, HSE06 single point with band energies (21 atoms, 3×3×3 k-mesh, bands at 2 k-points): 46 s on 16 vCPUs (AMD EPYC).", "Our DFT code, r²SCAN single point with band energies (21 atoms, 80 k-points, bands at 4 k-points): 15 s on 4 vCPUs (AMD EPYC).", "Our DFT code, r²SCAN DFPT Γ-point phonons, permittivity and Born charges with their ground state (21 atoms, 50 k-points, further k-points of its own for the field's response): 28 s on 16 vCPUs (AMD EPYC).", "pydefect, finite-size charge corrections, 44 runs: 2 to 6 s each on 4 vCPUs (AMD EPYC), summing to 2.1 min.", "Its runs, timed or not, include those on the perfect crystal, and any on an element, but not those behind its hull of competing phases."]}}